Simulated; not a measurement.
{"formula": "CaZnOS", "space_group": "Cmc2_1", "property": "infrared spectrum", "method": {"name": "r²SCAN, from the harmonic vibrations at Γ and the Born charges", "program": "dft", "known_error": "In our tests of r²SCAN on 200 measured infrared and Raman lines of 41 crystals, half of the frequencies were within 1.6% and nine in ten within 7%, soft ones worst, but no intensity was compared with a measurement."}, "notes": ["By symmetry, the optical modes are 4A2, seen in Raman spectra alone; and 7A1 + 3B1 + 7B2, seen in both Raman and infrared spectra.", "Only a few kinds of bond are examined in naming a mode's motion, so it may also stretch others.", "The lines are at their harmonic, transverse frequencies. Stability away from Γ wasn't calculated. Intensities are areas, averaged over directions and for a mole of the formula as it's written. A relative one has the largest as 100, and is null where symmetry forbids the line. Brackets give the direction of the field that is absorbed. Only the main shares of the kinetic energy are given.", "The remaining notes are on the crystal's structure and ground state.", "The gap in r²SCAN is typically 20 to 30% too narrow, by our tests."], "caution": "Some of these results are doubtful; see the notes after them.", "structure": {"cell": {"a": 3.75, "b": 13.137, "c": 5.711}, "sites": [["Ca", "4a", 0, 0.1581, 0], ["Zn", "4a", 0, 0.4357, 0.0911], ["O", "4a", 0, 0.4348, 0.4376], ["S", "4a", 0, 0.1671, 0.495]], "relaxed_in": "r²SCAN", "starting_structure": "a calculated one from the Open Quantum Materials Database"}, "values": {"infrared_active_lines": 17, "strongest_line_cm-1": 235, "its_intensity_km_per_mol": 369, "total_intensity_km_per_mol": 2020, "highest_polar_longitudinal_frequency_cm-1": 613, "lines": [{"frequency_cm-1": 81, "symmetry": "A1 (∥ c)", "relative_intensity": 0, "raman_active": true, "kinetic_energy": "Zn 43%, Ca 31%, S 20%"}, {"frequency_cm-1": 100, "symmetry": "A2", "relative_intensity": null, "raman_active": true, "kinetic_energy": "Zn 83%, S 16%"}, {"frequency_cm-1": 126, "symmetry": "B2 (∥ b)", "relative_intensity": 2, "raman_active": true, "kinetic_energy": "Ca 39%, Zn 30%, S 26%"}, {"frequency_cm-1": 127, "symmetry": "A2", "relative_intensity": null, "raman_active": true, "kinetic_energy": "Ca 77%, O 21%"}, {"frequency_cm-1": 153, "symmetry": "B1 (∥ a)", "relative_intensity": 0, "raman_active": true, "kinetic_energy": "Ca 49%, Zn 41%"}, {"frequency_cm-1": 165, "symmetry": "A1 (∥ c)", "relative_intensity": 0, "raman_active": true, "kinetic_energy": "Zn 52%, Ca 28%, S 15%"}, {"frequency_cm-1": 186, "symmetry": "B2 (∥ b)", "relative_intensity": 6, "raman_active": true, "kinetic_energy": "Ca 50%, Zn 41%"}, {"frequency_cm-1": 214, "symmetry": "A1 (∥ c)", "relative_intensity": 4, "raman_active": true, "kinetic_energy": "Ca 55%, S 41%"}, {"frequency_cm-1": 225, "symmetry": "B2 (∥ b)", "relative_intensity": 30, "raman_active": true, "kinetic_energy": "S 65%, Zn 19%, Ca 15%"}, {"frequency_cm-1": 235, "symmetry": "B1 (∥ a)", "relative_intensity": 100, "raman_active": true, "kinetic_energy": "S 76%, Zn 16%"}, {"frequency_cm-1": 245, "symmetry": "A2", "relative_intensity": null, "raman_active": true, "kinetic_energy": "S 84%, Zn 16%"}, {"frequency_cm-1": 247, "symmetry": "A1 (∥ c)", "relative_intensity": 36, "raman_active": true, "kinetic_energy": "Ca 46%, S 35%, Zn 18%"}, {"frequency_cm-1": 250, "symmetry": "B2 (∥ b)", "relative_intensity": 37, "raman_active": true, "kinetic_energy": "Ca 41%, Zn 36%, S 19%"}, {"frequency_cm-1": 274, "symmetry": "A1 (∥ c)", "relative_intensity": 47, "raman_active": true, "kinetic_energy": "S 59%, Zn 27%"}, {"frequency_cm-1": 274, "symmetry": "B2 (∥ b)", "relative_intensity": 3, "raman_active": true, "kinetic_energy": "S 58%, Ca 27%"}, {"frequency_cm-1": 364, "symmetry": "A2", "relative_intensity": null, "raman_active": true, "kinetic_energy": "O 79%, Ca 21%"}, {"frequency_cm-1": 372, "symmetry": "B1 (∥ a)", "relative_intensity": 90, "raman_active": true, "kinetic_energy": "O 80%, Ca 17%"}, {"frequency_cm-1": 390, "symmetry": "A1 (∥ c)", "relative_intensity": 56, "raman_active": true, "kinetic_energy": "O 83%", "motion": "stretches Zn–O"}, {"frequency_cm-1": 436, "symmetry": "B2 (∥ b)", "relative_intensity": 33, "raman_active": true, "kinetic_energy": "O 87%", "motion": "stretches Zn–O"}, {"frequency_cm-1": 540, "symmetry": "A1 (∥ c)", "relative_intensity": 29, "raman_active": true, "kinetic_energy": "O 90%", "motion": "stretches Zn–O"}, {"frequency_cm-1": 558, "symmetry": "B2 (∥ b)", "relative_intensity": 73, "raman_active": true, "kinetic_energy": "O 92%", "motion": "stretches Zn–O"}]}, "ground_state": {"method": "r²SCAN", "program": "dft", "energy_above_hull_meV_per_atom": 24, "magnetic_order": "none"}, "notes_on_the_results": {"notes": ["The second strongest line, at 372 cm⁻¹, is 90% as strong as the strongest, so a small error could make them change places.", "The Born charges, as means over directions and each element's atoms, are 2.41 for Ca, 2.00 for Zn, −2.33 for O and −2.08 for S.", "The remaining notes are on the crystal's structure and ground state.", "Another structure of this formula, one from the Materials Project in space group P6_3mc, lies 19 meV per atom below the crystal."]}, "run_times": {"this_property": ["r²SCAN DFPT Γ-point phonons, permittivity and Born charges with their ground state (8 atoms, 72 k-points, further k-points of its own for the field's response): 49 s on 16 vCPUs (Intel Xeon)."]}}